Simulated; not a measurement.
{"formula": "LuC2", "space_group": "I4/mmm", "property": "relaxed structure and ground state", "method": {"name": "r²SCAN+D3", "program": "dft", "in_general": "The crystal is relaxed with density functional theory in a plane-wave PAW code, using r²SCAN+D3, with spin. That is r²SCAN, a meta-GGA functional, with the D3(BJ) correction for dispersion forces. DFT starts from a learned potential's guess (PET-MAD or PET-OMat) where that lies near the starting structure, and from the starting structure too where the guess goes far. A few collinear magnetic orders are tried wherever a moment survives, and the relaxation keeps the starting symmetry unless such an order lowers it. All this is at 0 K, for perfectly ordered crystals, without zero-point energy, spin–orbit coupling or a Hubbard U. D3 adds an attraction between pairs of atoms, whose strength goes by their elements and their numbers of neighbours. It is used with Becke–Johnson damping and without its three-body term. D4 has one, but its pair terms differ too, since they depend on charges and have other fitted numbers. In the binding between layers, chains or molecules, that difference outweighed the triples in about half of 38 crystals that we compared. For some elements the pairs' strength can change abruptly with the number of neighbours, which put steps of up to 75 meV per atom in the energies of their measured crystals as we scaled the cells. Such steps turned up with Cr, Mn, Fe, Co, Ni, Ge, Mo, Tc, Ru, Pd, In, Sn, W, Re, Tl and Pb, though seldom with some of them."}, "values": {"volume_Å3_per_atom": 12.54, "density_g_per_cm3": 8.78, "formation_energy_eV_per_atom": -0.324, "band_gap_eV": 0.0, "magnetic_order": "none"}, "structure": {"cell": {"a": 3.54, "c": 6.007}, "sites": [["Lu", "2a", 0, 0, 0], ["C", "4e", 0, 0, 0.392]], "relaxed_in": "r²SCAN+D3", "starting_structure": "a calculated one from the Materials Project", "before_relaxation": {"space_group": "I4/mmm", "cell": {"a": 3.566, "c": 6.058}, "sites": [["Lu", "2a", 0, 0, 0], ["C", "4e", 0, 0, 0.3921]]}}, "notes_on_the_results": {"notes": ["Relaxed LuC₂: space group I4/mmm, 3 atoms in the primitive cell, 12.54 Å³ per atom, 8.78 g/cm³", "Neighbours: Lu has 10 C (2 at 2.35 and 8 at 2.59 Å) and 4 Lu at 3.54 Å. C has 1 C at 1.30 Å and 5 Lu (1 at 2.35 and 4 at 2.59 Å).", "Formation energy: −0.324 eV per atom, from hcp Lu (space group P6_3/mmc, ferromagnetic in r²SCAN+D3, unlike the real metal; the moments lower it by about 25 meV per atom) and graphite (space group P6_3/mmc).", "Magnetism: no moments. No lower state came from starting with parallel spins.", "Band gap (r²SCAN+D3): none, so it is a metal. The density of states at the Fermi level, averaged over about 0.1 eV, is 0.22 per eV per atom."]}, "run_times": {"this_calculation": ["r²SCAN+D3 single point, 4 runs (3 atoms): from 4 s (800 k-points, light settings) to 5 s (800 k-points, spin-polarised, light settings) on 4 vCPUs (AMD EPYC), summing to 19 s.", "r²SCAN+D3 relaxation (3 atoms, 972 k-points, 6 steps): 10 s on 4 vCPUs (AMD EPYC).", "r²SCAN+D3 relaxation (3 atoms, 5,488 k-points, 6 steps): 10 s on 16 vCPUs (AMD EPYC).", "r²SCAN+D3 single point with band energies (3 atoms, 1,152 k-points, bands at 463 k-points): 9 s on 4 vCPUs (AMD EPYC).", "s-dftd3, D3 dispersion energies at several volumes (3 atoms): 2 s on 4 vCPUs (AMD EPYC).", "Together these used 5.3 vCPU-minutes."]}}